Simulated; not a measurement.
{"formula": "Li2B4O7", "space_group": "I4_1cd", "property": "relaxed structure and ground state", "method": {"name": "r²SCANh", "program": "dft", "in_general": "The crystal is relaxed with density functional theory in a plane-wave PAW code, using r²SCANh, a hybrid of r²SCAN with a tenth of exact exchange, with spin. DFT starts from a learned potential's guess (PET-MAD or PET-OMat) where that lies near the starting structure, and from the starting structure too where the guess goes far. A few collinear magnetic orders are tried wherever a moment survives, and the relaxation keeps the starting symmetry unless such an order lowers it. All this is at 0 K, for perfectly ordered crystals, without zero-point energy, spin–orbit coupling, a Hubbard U or long-range dispersion forces. Here r²SCAN relaxes each crystal first and searches its magnetic orders. r²SCANh then relaxes it again on a coarser k-mesh, and its energy is corrected to the usual mesh by the change that r²SCAN shows between the two. That leaves an error of about 2 meV per atom in an insulator, and up to 20 in a metal. Where both functionals give a crystal no moments and a gap of over 0.15 eV, and r²SCAN shows that the coarser mesh displaces its structure, that is corrected in the same way."}, "structure": {"cell": {"a": 9.424, "c": 10.448}, "sites": [["Li", "16b", 0.1572, 0.1729, 0], ["B", "16b", 0.052, 0.1128, 0.741], ["B", "16b", 0.0852, 0.3317, 0.6094], ["O", "8a", 0, 0, 0.1616], ["O", "16b", 0.058, 0.344, 0.089], ["O", "16b", 0.0689, 0.1776, 0.3135], ["O", "16b", 0.1359, 0.2193, 0.6753]], "relaxed_in": "r²SCANh", "starting_structure": "a measured one from the Crystallography Open Database", "before_relaxation": {"space_group": "I4_1cd", "cell": {"a": 9.479, "c": 10.29}, "sites": [["Li", "16b", 0.1497, 0.1651, 0], ["B", "16b", 0.0537, 0.1125, 0.7316], ["B", "16b", 0.0861, 0.3319, 0.5999], ["O", "8a", 0, 0, 0.1492], ["O", "16b", 0.0568, 0.3438, 0.0803], ["O", "16b", 0.0671, 0.1776, 0.3054], ["O", "16b", 0.1372, 0.2183, 0.6645]]}}, "values": {"volume_Å3_per_atom": 8.92, "density_g_per_cm3": 2.42, "formation_energy_eV_per_atom": -2.611, "band_gap_eV": 7.51, "least_direct_gap_eV": 7.58, "magnetic_order": "none"}, "measured": ["Measured at an unlisted temperature: a = 9.479 Å and c = 10.290 Å (Muradyan et al., Kristallografiya 34, 1400, 1989; COD 1511473). The relaxed volume is 0.4% larger. In the measured cell, the relaxed fractional coordinates put every atom within 0.14 Å of its measured place."], "notes_on_the_results": {"notes": ["Relaxed Li₂B₄O₇: space group I4_1cd, 52 atoms in the primitive cell, 8.92 Å³ per atom, 2.42 g/cm³", "Neighbours: Li has 5 O (4 at 1.96 to 2.08 and 1 at 2.77 Å) [2 more O at 2.86 to 2.89 Å]. B1 has 4 O at 1.43 to 1.51 Å. B2 has 3 O (1 at 1.35 and 2 at 1.37 Å). O1 has 2 B at 1.43 Å (109° apart) and 2 Li at 2.77 Å. O2 has 2 B at 1.37 and 1.51 Å (120° apart) and 2 Li at 2.00 and 2.08 Å. O3 and O4 have 2 B at 1.35 to 1.50 Å (116 to 126° apart) and 1 Li at 1.96 to 2.05 Å. The shortest Li–B distance is 2.63 Å and Li–Li 3.07 Å.", "Formation energy: −2.611 eV per atom, from bcc Li (space group Im-3m), α-rhombohedral B (space group R-3m) and O₂ molecules.", "Magnetism: no moments.", "r²SCAN had relaxed the crystal to 8.98 Å³ per atom.", "Band gap (r²SCANh): 7.51 eV, indirect, from the zone-boundary point k = (0, 0, 1) to Γ. The least direct gap is 7.58 eV, at Γ. On this structure r²SCAN's gap is 6.60 eV, and its least direct gap is 6.67 eV. Here k is in the reciprocal axes of the conventional cell."]}, "run_times": {"this_calculation": ["The learned potential PET-MAD, first guess at the structure, which DFT may not use (52 atoms): 11 s on 4 vCPUs (Intel Xeon).", "r²SCAN single point, 2 runs (52 atoms): 10 s (5×5×5 k-mesh) and 20 s (3×3×3 k-mesh, spin-polarised) on 16 vCPUs (AMD EPYC).", "r²SCAN single point, 2 runs (52 atoms): 11 s (2×2×2 k-mesh) and 33 s (5×5×5 k-mesh) on 4 vCPUs (Intel Xeon).", "r²SCAN relaxation (52 atoms, 3×3×3 k-mesh, 5 steps): 90 s on 4 vCPUs (Intel Xeon 6975P-C).", "r²SCANh relaxation (52 atoms, 2×2×2 k-mesh, 4 steps): 5.1 min on 16 vCPUs (Intel Xeon).", "r²SCAN single point with band energies, 2 runs (52 atoms, 3×3×3 k-mesh): 15 s (bands at 12 k-points) and 43 s (bands at 37 k-points) on 16 vCPUs (Intel Xeon).", "r²SCANh single point (52 atoms, 16 k-points): 51 s on 16 vCPUs (AMD EPYC).", "Together these used 2.1 vCPU-hours."]}}